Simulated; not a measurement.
{"material": "amorphous Sn₆₇Zr₂₀Ga₈W₅ oxide", "family": "amorphous oxide semiconductors", "design": {"base": "Sn", "second": "Ga", "second_percent": 8, "third": "Zr", "third_percent": 20, "fourth": "W", "fourth_percent": 5}, "nominal_atomic_percent": {"Ga": 2.66, "O": 66.78, "Sn": 22.26, "W": 1.66, "Zr": 6.64}, "method": "One cell of this glass, which learned potentials quenched from the melt and DFT then relaxed. One cell's values scatter about the glass's. Springs kept the hot anions from pairing. So fast a quench leaves more disorder than a real glass has, and the composition may really crystallise or unmix. VASP then calculated the cells in r²SCAN+rVV10 at one k-point, without spin. A cell counts as relaxed if no force is over 0.15 eV/Å. A learned potential proposes how the ions follow a strain or a field, and directions in which it slides are pinned. That can leave one cell's modulus a fifth too high. The moduli are Voigt's averages, an upper bound. Neighbours are counted within 1.32 times the cation's usual distance to its three nearest anions, and their means are over the cations. The mean bond length averages each kind of bond's median. The formation energy is from the elements' crystals and molecules, whose runs had their own cutoff and k-meshes, with no correction. The electrons' responses are plain r²SCAN's. The spectrum is of independent electrons on a finer mesh, with the empty bands raised by HSE06's shift. Tauc's line is fitted where α is 30,000 to 200,000 per cm, and no gap is given where it ends well below the cells' lowest transitions. The index is at 633 nm, from ε∞ in a finite field, with that spectrum's dispersion.", "check_against_measurements": {"summary": "Against measurements on dense films and bulk glasses of oxides and oxynitrides, this method's mean error, and its root-mean-square error in a change, were: density 1% low and 5% (45 cases); Young's modulus 18% low and 21% (29 cases); index 1% high and 3% (34 cases); dielectric constant κ 3% low and 37% (76 cases); Tauc gap 13% low and 23% (31 cases, and 1 with no value). Over amorphous materials of all sorts, they were 1% high and 2% for 50 bond lengths, and 1% high and 13% for 53 coordination numbers. No formation energy or thermal conductivity was compared.", "properties": {"density": {"bar": "met", "least_change_taken_as_resolved": "12%"}, "Young's modulus": {"bar": "missed, with an error in a change of 21% (23% among films), against a bar of 11% and 64% for predicting no change", "least_change_taken_as_resolved": "26%"}, "refractive index": {"bar": "missed, with an error in a change of 4.1% among films, against a bar of 3.5% and 19% for predicting no change", "least_change_taken_as_resolved": "7%"}, "dielectric constant κ": {"bar": "missed, with an error in a change of 37% (45% among films), against a bar of 15% and 90% for predicting no change", "least_change_taken_as_resolved": "57%"}, "mean bond length": {"bar": "missed, with an error in a change of 2.7% among films, against a bar of 2% and 22% for predicting no change", "least_change_taken_as_resolved": "4%"}, "mean coordination number": {"bar": "missed, with an error in a change of 13% (15% among films), against a bar of 10% and 69% for predicting no change", "least_change_taken_as_resolved": "17%"}}}, "atoms_in_the_cell": {"Ga": 4, "O": 67, "Sn": 22, "W": 1, "Zr": 7}, "density_g_per_cm3": 5.802, "youngs_modulus_gpa": 105.985, "mean_coordination": 5.765, "mean_bond_length_angstrom": 2.058, "formation_energy_ev_per_atom": -2.138, "bulk_modulus_gpa": 85.245, "shear_modulus_gpa": 40.991, "failures": [], "structure_from_the_learned_potential": {"cubic_cell_side_angstrom": 11.123, "positions_angstrom": {"Ga": [[10.392, 2.89, 9.441], [6.919, 4.607, 0.822], [8.03, 6.571, 7.026], [1.293, 4.113, 1.853]], "O": [[4.71, 6.894, 10.734], [10.645, 4.316, 1.494], [5.098, 11.002, 2.831], [8.246, 7.652, 4.239], [4.513, 2.329, 2.622], [8.051, 2.333, 5.715], [1.96, 6.902, 5.753], [1.912, 5.697, 8.188], [6.302, 8.778, 9.39], [1.494, 4.606, 3.604], [3.873, 2.028, 8.064], [2.055, 2.471, 1.413], [2.376, 10.998, 1.673], [1.159, 8.78, 3.479], [5.822, 9.079, 4.774], [9.098, 10.981, 6.104], [8.642, 10.443, 8.547], [5.493, 5.091, 5.166], [10.472, 2.601, 5.156], [2.085, 1.818, 4.505], [7.306, 0.838, 3.721], [1.056, 3.015, 9.826], [9.575, 2.094, 7.958], [3.985, 9.389, 8.604], [3.672, 3.554, 10.115], [4.565, 4.677, 7.932], [0.162, 10.296, 0.806], [9.758, 8.239, 1.979], [6.166, 10.842, 6.764], [1.232, 6.983, 1.639], [8.704, 9.265, 10.946], [10.343, 1.523, 10.914], [3.689, 11.005, 4.922], [10.596, 8.306, 5.841], [10.121, 4.562, 8.406], [7.644, 8.354, 6.828], [5.276, 4.8, 1.591], [8.029, 0.611, 0.878], [6.231, 4.355, 10.213], [1.399, 2.507, 7.056], [5.085, 7.119, 7.367], [10.632, 6.453, 3.578], [2.793, 4.991, 1.212], [10.017, 1.686, 2.685], [11.093, 4.987, 6.043], [6.735, 2.851, 7.747], [5.599, 10.354, 0.245], [2.055, 10.765, 7.01], [3.698, 8.391, 1.524], [7.432, 6.182, 8.769], [8.011, 4.938, 6.2], [6.758, 0.905, 9.276], [8.957, 3.663, 10.457], [5.116, 1.965, 5.462], [9.744, 10.363, 3.46], [1.914, 0.358, 9.724], [3.547, 6.509, 3.754], [7.386, 3.045, 1.751], [2.357, 8.949, 10.57], [0.419, 8.655, 8.186], [8.279, 5.834, 0.719], [7.391, 9.543, 2.365], [10.573, 6.55, 10.613], [9.672, 7.032, 7.83], [6.005, 7.089, 2.469], [5.314, 1.967, 0.186], [2.941, 4.141, 6.049]], "Sn": [[9.573, 3.704, 6.619], [9.068, 5.615, 9.822], [4.142, 6.448, 1.797], [9.352, 10.158, 1.43], [9.265, 1.041, 4.426], [4.426, 8.924, 10.647], [7.285, 10.355, 10.248], [3.237, 0.839, 3.16], [6.329, 3.502, 5.897], [10.233, 8.452, 3.928], [10.303, 6.386, 1.442], [1.549, 6.714, 3.754], [5.77, 9.003, 7.486], [1.986, 9.794, 8.702], [1.189, 3.493, 5.234], [5.709, 0.104, 4.8], [1.69, 9.02, 1.447], [6.263, 1.179, 1.819], [3.969, 3.339, 0.951], [9.587, 9.189, 7.327], [0.491, 6.684, 7.193], [5.468, 5.94, 9.157]], "W": [[6.809, 8.321, 3.448]], "Zr": [[2.427, 3.733, 8.452], [2.967, 1.218, 6.427], [7.912, 1.005, 7.526], [5.405, 2.579, 9.284], [9.29, 2.63, 1.147], [1.137, 1.006, 0.185], [3.871, 5.838, 6.041]]}}, "structure_relaxed_by_dft": {"cubic_cell_side_angstrom": 11.105, "positions_angstrom": {"Ga": [[10.379, 2.883, 9.434], [6.916, 4.609, 0.826], [8.027, 6.569, 6.988], [1.284, 4.108, 1.836]], "O": [[4.696, 6.88, 10.702], [10.613, 4.306, 1.486], [5.08, 10.971, 2.827], [8.229, 7.626, 4.245], [4.504, 2.324, 2.636], [8.038, 2.321, 5.7], [1.959, 6.88, 5.754], [1.886, 5.692, 8.211], [6.29, 8.762, 9.358], [1.487, 4.601, 3.593], [3.864, 2.016, 8.06], [2.06, 2.458, 1.429], [2.372, 10.972, 1.67], [1.158, 8.767, 3.476], [5.789, 9.054, 4.792], [9.104, 10.962, 6.1], [8.628, 10.436, 8.539], [5.505, 5.095, 5.126], [10.465, 2.588, 5.155], [2.07, 1.815, 4.496], [7.296, 0.836, 3.715], [1.064, 3.003, 9.84], [9.569, 2.085, 7.948], [3.98, 9.379, 8.562], [3.678, 3.558, 10.105], [4.549, 4.67, 7.903], [0.167, 10.279, 0.794], [9.753, 8.235, 1.966], [6.175, 10.834, 6.753], [1.233, 6.969, 1.623], [8.67, 9.224, 10.94], [10.319, 1.498, 10.895], [3.678, 10.989, 4.932], [10.558, 8.273, 5.831], [10.113, 4.554, 8.392], [7.644, 8.359, 6.821], [5.269, 4.786, 1.603], [8.015, 0.611, 0.875], [6.222, 4.348, 10.197], [1.384, 2.519, 7.06], [5.077, 7.103, 7.337], [10.609, 6.44, 3.566], [2.789, 4.987, 1.198], [10.024, 1.693, 2.683], [11.068, 4.992, 6.024], [6.728, 2.864, 7.736], [5.578, 10.336, 0.239], [1.995, 10.76, 7.002], [3.695, 8.379, 1.524], [7.412, 6.152, 8.726], [8.015, 4.928, 6.17], [6.747, 0.903, 9.259], [8.932, 3.665, 10.446], [5.11, 1.969, 5.46], [9.74, 10.356, 3.454], [1.964, 0.352, 9.731], [3.543, 6.483, 3.752], [7.373, 3.037, 1.755], [2.354, 8.907, 10.539], [0.414, 8.657, 8.173], [8.264, 5.859, 0.713], [7.383, 9.537, 2.392], [10.572, 6.53, 10.587], [9.652, 7.022, 7.847], [5.993, 7.077, 2.453], [5.305, 1.956, 0.196], [2.943, 4.132, 6.053]], "Sn": [[9.57, 3.694, 6.612], [9.053, 5.618, 9.792], [4.133, 6.435, 1.791], [9.344, 10.146, 1.417], [9.258, 1.038, 4.414], [4.418, 8.906, 10.619], [7.272, 10.336, 10.231], [3.225, 0.836, 3.161], [6.321, 3.505, 5.885], [10.215, 8.443, 3.918], [10.277, 6.38, 1.431], [1.541, 6.704, 3.752], [5.756, 8.989, 7.45], [1.985, 9.782, 8.69], [1.191, 3.497, 5.224], [5.698, 0.11, 4.795], [1.687, 8.998, 1.438], [6.251, 1.17, 1.825], [3.965, 3.33, 0.961], [9.582, 9.185, 7.32], [0.485, 6.67, 7.19], [5.458, 5.919, 9.133]], "W": [[6.785, 8.303, 3.459]], "Zr": [[2.424, 3.744, 8.453], [2.948, 1.22, 6.426], [7.899, 1.011, 7.512], [5.399, 2.565, 9.274], [9.267, 2.62, 1.143], [1.144, 1.014, 0.186], [3.877, 5.839, 6.004]]}}, "run_times": ["melt and quench on the learned potential PET-MAD-S 1.6 (with VASP's single points, to correct its pressure), 6 runs (97 to 103 atoms): 3,656 to 6,483 s each on 16 vCPUs (AMD EPYC, Intel Xeon).", "r²SCAN+rVV10 relaxation in VASP, 6 runs (97 to 103 atoms): 615 to 1,396 s each on 16 vCPUs (AMD EPYC, Intel Xeon).", "r²SCAN response to a field in VASP, 4 runs (97 to 100 atoms): 1,709 to 2,332 s each on 16 vCPUs (AMD EPYC, Intel Xeon).", "r²SCAN+rVV10 force constants in VASP, 4 runs (97 to 100 atoms): 1,407 to 1,917 s each on 16 vCPUs (AMD EPYC).", "r²SCAN+rVV10 elastic constants in VASP, 5 runs (97 to 103 atoms): 1,564 to 2,564 s each on 16 vCPUs (AMD EPYC, Intel Xeon).", "HSE06 levels in VASP, 4 runs (97 to 100 atoms): 203 to 262 s each on 16 vCPUs (Intel Xeon).", "r²SCAN optical spectrum in VASP, 4 runs (97 to 100 atoms): 1,141 to 1,815 s each on 16 vCPUs (AMD EPYC, Intel Xeon).", "r²SCAN+rVV10 elastic constants in VASP, with no result: 2,304 s on 16 vCPUs (AMD EPYC)."]}